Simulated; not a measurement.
{"formula": "Ba8As4OF2", "space_group": "I4/mmm", "property": "effective masses", "method": {"name": "r²SCAN+rVV10 without spin–orbit coupling or phonons, as the bare bands' conductivity masses, averaged over each edge's carriers at 300 K", "program": "The DFT code and BoltzTraP2 26.3.1", "known_error": "In our tests against HSE06 with spin–orbit coupling, r²SCAN's mean masses were 8% off for the electrons of 12 semiconductors and 13% off for the holes of nine, which were mostly too light."}, "notes": ["A carrier's mass is the harmonic mean over directions.", "The distance to the next band is the least at one k-point, among the states within 0.1 eV of the edge.", "Values are capped at 50 mₑ. A heavier mass is only rough, and the interpolation's noise can make it far too light.", "Coordinates of k are in the reciprocal axes of the conventional cell."], "caution": "The crystal's structure or ground state is in some doubt; see the notes after the results.", "structure": {"cell": {"a": 5.076, "c": 36}, "sites": [["Ba", "4c", 0, 0.5, 0], ["Ba", "4d", 0, 0.5, 0.25], ["Ba", "4e", 0, 0, 0.0855], ["Ba", "4e", 0, 0, 0.3444], ["As", "4e", 0, 0, 0.1788], ["As", "4e", 0, 0, 0.4347], ["O", "2a", 0, 0, 0], ["F", "4e", 0, 0, 0.2729]], "relaxed_in": "r²SCAN+rVV10", "starting_structure": "a calculated one from the Open Quantum Materials Database"}, "values": {"electron_mass_mₑ": 0.59, "electron_masses_by_direction_mₑ": {"in the ab plane": 0.39, "along c": "over 50"}, "electron_density_of_states_mass_mₑ": 0.94, "effective_density_of_conduction_states_at_300_K_per_cm3": 2.3e+19, "conduction_bottom_at": "Γ", "distance_to_the_next_conduction_band_eV": 0.23, "hole_mass_mₑ": 0.53, "hole_masses_by_direction_mₑ": {"in the ab plane": 0.38, "along c": 2.9}, "hole_density_of_states_mass_mₑ": 1.1, "effective_density_of_valence_states_at_300_K_per_cm3": 2.8e+19, "valence_top_at": "zone-boundary point k = (0, 0, 1)", "distance_to_the_next_valence_band_eV": 0.0}, "ground_state": {"method": "r²SCAN+rVV10", "program": "dft", "energy_above_hull_meV_per_atom": 30, "magnetic_order": "none"}, "notes_on_the_results": {"notes": ["The conduction band comes within 0.02 eV of its bottom at the zone-boundary point k = (0, 0, 1) too.", "Electrons, whose edge lies at Γ: 0.39 mₑ in the ab plane and over 36000 along c, with a harmonic mean of 0.59. Their band comes within 0.02 eV of that edge at the zone-boundary point k = (0, 0, 1), where the gap counts as direct. Their density-of-states mass, with all bands and valleys, is 0.94 mₑ. At the edge's own wavevector, the next band lies 0.30 eV higher. Among the states within 0.1 eV of the edge, that vertical distance falls to about 0.23 eV.", "Two bands meet at the valence top.", "The remaining notes are on the crystal's structure and ground state.", "At its size, the gap in r²SCAN+rVV10 is typically 20 to 40% too narrow, by our tests, and can be under half the real one."]}, "run_times": {"this_property": ["r²SCAN+rVV10 single point with band energies, 6 runs (15 atoms, 49 k-points): from 14 s (bands at 21 k-points) to 51 s (bands at 320 k-points) on 16 vCPUs (AMD EPYC), summing to 2.7 min.", "r²SCAN+rVV10 single point with band energies (15 atoms, 49 k-points, bands at 1 k-point): 14 s on 4 vCPUs (AMD EPYC).", "BoltzTraP2, band interpolation and Boltzmann transport (15 atoms, 10 bands, 273 irreducible k-points): 11 s on 4 vCPUs (AMD EPYC).", "Together these used 45 vCPU-minutes."]}}